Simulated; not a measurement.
{"formula": "NiRuIr2", "space_group": "Pmmm", "property": "plasma frequency and Fermi velocity", "method": {"name": "r²SCAN", "program": "The DFT code and BoltzTraP2 26.3.1", "known_error": "In our tests on 28 metals, its plasma frequencies missed the measured ones by 13% in the median and were mostly too high, most of all in the magnets Fe and FeSn, at 1.7 and 2.6 times the measured."}, "notes": ["BoltzTraP2 interpolated the bands from 5915 irreducible k-points. The sums over the Fermi surface are at 300 K, without spin–orbit coupling. The plasma frequency is Drude's, unscreened. All electrons are taken to have one mean free path λ, which isn't calculated. Correlations that make electrons heavier are left out.", "These are the figures of the magnetic order that is given, and can change much with that order."], "caution": "The crystal's structure or ground state is in some doubt; see the notes after the results.", "structure": {"cell": {"a": 2.685, "b": 3.714, "c": 5.289}, "sites": [["Ni", "1a", 0, 0, 0], ["Ru", "1c", 0, 0, 0.5], ["Ir", "2t", 0.5, 0.5, 0.2443]], "relaxed_in": "r²SCAN", "starting_structure": "a calculated one from the Alexandria database"}, "values": {"plasma_frequency_eV": 5.92, "rms_fermi_velocity_1e5_m_per_s": 4.36, "resistivity_times_mean_free_path_1e-16_ohm_m2": 6.77, "lowest_plasma_frequency_eV": 4.47, "highest_plasma_frequency_eV": 6.81, "resistivity_times_mean_free_path_along_best_axis_1e-16_ohm_m2": 5.29, "resistivity_times_mean_free_path_along_worst_axis_1e-16_ohm_m2": 10.9}, "ground_state": {"method": "r²SCAN", "program": "dft", "energy_above_hull_meV_per_atom": 33, "magnetic_order": "antiferromagnetic", "kind_of_order_is_decided_in_this_method": false}, "notes_on_the_results": {"notes": ["The plasma frequency is 6.81 eV along a, 6.22 along c and 4.47 along b, with a root mean square of 5.92. On their own k-mesh, these sums have 0.93 states per eV and atom at the Fermi level.", "The resistivity times λ is 5.29 × 10⁻¹⁶ Ω m² along a, 6.17 along c and 10.9 along b, with a harmonic mean of 6.77.", "The remaining notes are on the crystal's structure and ground state.", "The magnetic order is undecided, since the lowest states are too close to rank with confidence. DFT often gives a metal weak moments that the real one lacks, so this one's may not be real.", "The moments vanish in a run with spin–orbit coupling, so the magnetic order that is given may exist only without it."]}, "run_times": {"this_property": ["r²SCAN single point with band energies, 24 runs (8 atoms, 2,106 k-points, spin-polarised): from 24 s (bands at 390 k-points) to 51 s (bands at 320 k-points) on 16 vCPUs (AMD EPYC), summing to 16 min.", "BoltzTraP2, band interpolation and Boltzmann transport, 4 runs (8 atoms, 26 bands): from 8 s (132 irreducible k-points) to 37 s (2,220 irreducible k-points) on 4 vCPUs (AMD EPYC), summing to 69 s.", "BoltzTraP2, band interpolation and Boltzmann transport (8 atoms, 26 bands, 5,915 irreducible k-points): 6.5 min on 32 vCPUs (AMD EPYC).", "Together these used 7.7 vCPU-hours."]}}